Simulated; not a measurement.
{"formula": "Tm2Ti2O7", "space_group": "Fd-3m", "property": "point defect", "of": {"defect": "interstitial O"}, "method": {"name": "r²SCAN supercell at one k-point, searched from several starting structures in PBEsol, relaxed in VASP, given its energies by single points in our DFT code, corrected for its size, and set against HSE06's band edges", "program": "VASP 6.6.1 for the supercells' structures, with our DFT code for their energies, our DFT code for the band edges and the permittivity, and pydefect 0.10.1 for the correction", "known_error": "This sort of defect wasn't checked systematically, but donors' levels deeper than 0.1 eV were 0.4 eV from measured ones on average, and anion vacancies' 0.6 eV; formation energies were 0.5 eV off for Schottky and Frenkel pairs, nearly all in halides, and a like calculation of neutral oxygen vacancies was 0.8 eV off. All those tests but the oxygen vacancies' had VASP's energies for the supercells, and not our DFT code's. The cells weren't relaxed again in our DFT code, which would usually change the energies only slightly."}, "notes": ["Aligned by the mean electrostatic potential, HSE06's valence-band top lies 0.69 eV below r²SCAN's, and its conduction-band bottom 0.55 eV above r²SCAN's, whose gap is 3.17 eV with the supercell's settings. The 4f electrons of Tm are held in the core, so any band edge, level or trapping that they would bring is left out. Unless it is said below, a deep level stays put while those edges move, so its depth changes by that edge's shift.", "Only its likeliest places were calculated, so a lower one may have been missed. Only the nearest neighbours are listed, so longer bonds may be left out. In such a compound of Ti, HSE06's gap may be too wide as well as too narrow, and the levels' depths err with it. The edges' error also passes into the formation energies of charged states, and of those with a shallow or localised carrier.", "The remaining notes are on the crystal's structure and ground state.", "A real form can lie above another if it is made at high pressure or temperature. DFT can also misrank two forms, as r²SCAN puts rutile above anatase, and hcp Co above bcc.", "Tm is calculated as trivalent, with its 4f electrons held in the core, so their moment and levels are left out. Its PAW file is pslibrary's, regenerated with an added f projector that was set by agreement with VASP.", "Tm's empty 4f level may really lie below the conduction band, and narrow the gap.", "The gap in r²SCAN is usually too narrow, unless a real 4f level lies inside it."], "caution": "Some of these results are doubtful; see the notes after them.", "structure": {"origin_choice": 2, "cell": {"a": 9.996}, "sites": [["Tm", "16c", 0, 0, 0], ["Ti", "16d", 0.5, 0.5, 0.5], ["O", "8a", 0.125, 0.125, 0.125], ["O", "48f", 0.4176, 0.125, 0.125]], "relaxed_in": "r²SCAN", "starting_structure": "a calculated one from the Materials Project"}, "values": {"host_band_gap_eV": 4.41, "stable_charges": [0, -2], "further_charges_may_be_stable": true, "transition_levels": [{"charges": "0/-2", "above_valence_band_eV": 1.1, "below_conduction_band_eV": 3.31}], "formation_energy_with_fermi_level_at_valence_band_top_eV": {"0": 2.98, "-2": 5.19}, "formation_energy_with_fermi_level_in_mid_gap_eV": 0.78, "growth_for_these_energies": {"favours_the_defect": "most", "chemical_potentials_from_elements_at_0_K_eV": {"O": -1.1}, "in_equilibrium_with": ["O₂ gas at 1000 K and 1 bar"]}, "opposite_growth": {"chemical_potentials_from_elements_at_0_K_eV": {"O": -3.41}, "in_equilibrium_with": ["solid Tm₂TiO₅ from the Materials Project", "solid Tm₃Ti₄O₁₂ (structure by analogy)"], "adds_to_formation_energy_eV": 2.3}}, "ground_state": {"method": "r²SCAN", "program": "our DFT code", "energy_above_hull_meV_per_atom": 16, "magnetic_order_without_4f_moments": "none"}, "notes_on_the_results": {"notes": ["Charges from 0 to −2 were calculated, in a supercell of 88 atoms whose images lie 10.0 Å apart. There, at one mean-value k-point, away from Γ, VASP relaxed nine defect structures with PBEsol, and then, with r²SCAN, the best at each charge that the defect held. A relaxation stops, often at its first step in the second functional, once it is predicted to gain under 4 meV more in the first or 8 meV in the second, and that gain is counted. One that runs out of steps may have up to 50 meV left. The size correction (after Kumagai and Oba) uses a static permittivity of over 200.", "The formation energies and levels are from single points in our DFT code with r²SCAN, at the same k-point, on the structures that VASP relaxed: the perfect cell's and the defect's at charges of 0, −1 and −2, and also as the trapped hole distorts it. The elements' energies are our DFT code's too, as the chemical potentials are. The structures, the spins, the orbitals that decide which states count and the relaxation that follows a capture are VASP's. So are r²SCAN's own gap and band edges above. Our DFT code holds the 4f electrons of Tm in the core too, with an f projector that was set by agreement with VASP.", "The level (0/−2) takes more than one electron at once (negative U), and there the charge −1 lies 0.42 eV higher with its hole self-trapped (and its self-interaction taken out).", "At a charge of −2, it has 4 Ti at 1.98 Å and 6 O at 2.33 Å. At a charge of 0, it has 1 O at 1.47 Å.", "From its element at 0 K, whatever else that would form, it costs 1.10 eV less.", "The following capture's numbers are only for information, and aren't settled, since one of its two states is never stable. At a charge of −1 the defect can capture an electron from the conduction-band bottom, which frees 3.72 eV. The atoms then move, by 3.5 amu^½ Å in mass-weighted distance, and give 1.38 eV to phonons, so the emission peaks at 2.35 eV. Of that relaxation, 0.37 eV is the correction for the cell's size, mostly for the ions' polarisation beyond it. The motion and its forces are only those within the cell. By the forces that set off that motion, the phonons' mean energy is 57 meV, and so the Huang–Rhys factor is 24. That makes the band 0.66 eV wide at half its height in the cold, and 0.74 eV at 300 K. The two states' parabolas cross 1.00 eV up, which is the classical barrier to capture without light. Any error in HSE06's gap passes into these energies. This capture is at the level (−1/−2), 0.69 eV above the valence-band top and 3.72 eV below the conduction-band bottom. That isn't among the levels above, since the state at a charge of −1 misses being stable by 0.42 eV where it comes nearest. In that state the hole traps itself. It is shared by two O, which close from 2.52 to 2.27 Å and hold 41% and 30% of its orbital.", "No run was made at a positive charge, since the search stops where PBEsol shows no level of the defect's own for more holes, so such a state isn't ruled out.", "With the Fermi level at the valence-band top, the formation energy is 4.50 eV at a charge of −1. By these runs that charge is never stable.", "O₂ is taken as no richer than at 1000 K and 1 bar, and all else is at 0 K. With the Fermi level less than 1.82 eV below the conduction-band bottom its energy is below zero, so it would form until it had pushed the Fermi level back.", "The remaining notes are on the crystal's structure and ground state.", "The crystal lies 16 meV per atom above another structure of this formula, one from the Materials Project in space group P2_1."]}, "run_times": {"this_property": ["Our DFT code, r²SCAN single point (22 atoms, 4×4×4 k-mesh): 8 s on 4 vCPUs (AMD EPYC).", "Our DFT code, HSE06 single point with band energies (22 atoms, 3×3×3 k-mesh, bands at 1 k-point): 32 s on 16 vCPUs (AMD EPYC).", "Our DFT code, r²SCAN single point with band energies (22 atoms, 4×4×4 k-mesh, bands at 4 k-points): 5 s on 4 vCPUs (AMD EPYC).", "Our DFT code, r²SCAN DFPT Γ-point phonons, permittivity and Born charges with their ground state (22 atoms, 4×4×4 k-mesh, 6×6×6 k-mesh for the field's response in a reduced basis): 6.0 min on 16 vCPUs (AMD EPYC).", "pydefect, finite-size charge corrections, 14 runs: 2 to 6 s each on 4 vCPUs, summing to 40 s.", "Our DFT code, r²SCAN single point, 5 runs (1 k-point): from 19 s (89 atoms, charged cell) to 38 s (89 atoms, spin-polarised, charged cell) on 16 vCPUs (Intel Xeon), summing to 2.0 min.", "Our DFT code, r²SCAN single point with band energies (22 atoms, 4×4×4 k-mesh, bands at 14 k-points): 4 s on 16 vCPUs (Intel Xeon).", "Its runs, timed or not, include those on the perfect crystal, and any on an element, but not those behind its hull of competing phases."]}}